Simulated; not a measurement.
{"title": "A matched pair for the selective deposition of Ru: Ru(tmm)(CO)₃, with Hhfac as the inhibitor, on Cu(111) and on SiOCH", "precursor": "Ru(tmm)(CO)₃ [tricarbonyl(trimethylenemethane)ruthenium]", "inhibitor": "Hhfac [hexafluoroacetylacetone (enol)]", "co-reactant": "H₂ [hydrogen]", "series": ["Selective deposition: Ru(tmm)(CO)₃ [tricarbonyl(trimethylenemethane)ruthenium], after each inhibitor, on two surfaces. The first is bare Cu(111), and the second is methylated amorphous SiO₂ (a model of SiOCH), with 2.8 Si–CH₃ and 1.4 OH per nm²"], "method": "Plane-wave PAW DFT, on periodic slabs. Learned potentials quenched any glass and proposed the poses and paths, and r²SCAN+rVV10 refined the lowest, so it gives the structures, bond lengths and charges. The other functionals' energies are single points on those structures, with hybrids only where the slab has a gap. A lower pose or path may exist, and only a few sorts of first reaction were searched. On a layer those were up to three sorts at what is left of the surface, and one attack on the inhibitor.", "known_errors": "Such calculations failed our test of whether they predict a measured selectivity. A kinetic rule, which we fixed beforehand, turned their energies into a call of growth on one surface, on the other, or with no selectivity. It was right for 22 of 50 published cases (44%), where always saying “no selectivity” is right for 25. Of the 25 selective cases it got 6 and had 3 backwards, and it called 9 of the other 25 selective. Where all the functionals agreed it was right for 19 of 38. On 24 further cases it got 11, as does that same guess. This tests the slabs, the energies and that rule together, and says nothing of any one energy's accuracy. The simpler comparisons of rates that are given here weren't tested themselves, and neither they nor the methods' agreement should be read as a forecast of whether or where a film grows. Each surface is one small, ideal patch, which is taken to stay as it is. A rate is that of the most reactive site that was found, however scarce, so a face with few such sites can seem as reactive as one with many. Steps, grain boundaries, dirt, later reactions, the precursor's decomposition in the gas and the growth of nuclei are left out, so a ratio of first steps' rates isn't a film's selectivity. This method's transition states missed our check against measurements: r²SCAN+rVV10 put 18 of 19, mostly of small molecules on silicon and metals, lower against the gas than experiments do, and was off by 0.38 eV on average (76% of their mean size, or 3.7 decades in a rate at 250 °C), and rev-vdW-DF2 by 0.30 eV (59%). A second check judged r²SCAN+rVV10's mean errors by pass marks that we fixed beforehand. Its measurements are mostly of small molecules, and its desorptions mostly of weakly bound ones, near 200 K. The 55 free-energy barriers to desorption from metals were 22% off, mostly too high, which passes, but is no better than guessing one value for all (rev-vdW-DF2 was 30% off, mostly too low, and misses). Without Au and Ag r²SCAN+rVV10's error is 32%, which would miss. The 31 on bare oxides and graphite were 18% off, which passes (rev-vdW-DF2 was 29% off, and misses). The 20 prefactors of desorption were 1.5 decades off, mostly too high, which only just passes, but is no better than guessing one value for all. The 16 free-energy barriers to a first reaction on metals were 26% off, mostly too low, which misses (rev-vdW-DF2 was 26% off, mostly too low, and misses). The 14 free-energy barriers to a layer's decomposition on metals were 51% off, mostly too high, which misses, and is no better than guessing one value for all (rev-vdW-DF2 was 50% off, and misses). The worst was four times too high, in a perfect layer that left its fragments no free site, and 3 more layers gave no value. The 10 chances that a precursor reacts at a collision were 4.2 decades off, too high in 8, which misses, and is no better than guessing one value for all (rev-vdW-DF2 was 4.0 decades off, too high in 8, and misses). About half of those references are our estimates from the dose that saturates a face, whereas the calculation is for its best site. The 12 chances that H₂ or CH₄ reacts at a collision with a metal were 1.6 decades off, too high in 12, which passes (rev-vdW-DF2 was 1.0 decades off, too high in 10, and passes). The 43 full layers' densities were 27% off, which misses. On metals the outcome was right for 42 of 43 molecules that react on heating, and 18 of 27 that leave whole, which misses. Another 5 of its slowest cases hadn't ended. No rate was checked for a precursor of Mo, Ru or Hf, on a native oxide, or for any precursor on a layer. The SiOCH slab may not be in its lowest form. ", "definitions": "Energies are electronic ones, in eV, with no zero-point term. A binding energy, a top and a reaction energy count from the surface and the molecule apart, and are negative where they lie lower. A reaction's top is its highest saddle, or what stands in for one, and its products may lie higher still. Its barrier is that top above the whole molecule's bound state, as it's given. No barrier was searched between that state and the gas or a path's start, so the desorption barrier is taken as the binding's size. A reaction's values are those of the site where its path was followed, and its product may lie lower at another. A table of the fastest reaction's rates takes each method's own fastest at each temperature. But on a layer each reaction's way in from the gas was followed too, and gives the top where it's the harder step. A layer's loss counts from the intact layer, with any co-reactant apart. It's that of one of the better-held molecules, so a weaker one may go sooner, and the last ones later. A method that has no value for it is given r²SCAN+rVV10's in the fates. Those and the uptakes are a freshly dosed layer's, before any co-reactant. A star marks what is bound to the surface, and ·H a molecule or ligand that has taken up a hydrogen.", "rates": {"about": "Rates are by transition-state theory, from each named method's energies on r²SCAN+rVV10's structures, with a value for each temperature. The spread is the range of the methods' logarithms. rev-vdW-DF2 and optB88-vdW are close kin, so their agreement shows little. Gases are ideal, with their translation, rigid rotation, symmetry number and spin. Calculated vibrations are r²SCAN+rVV10's harmonic ones, of the whole molecule and of the surface's light atoms that it engages. A small imaginary one counts as real, and any under 50 cm⁻¹ is raised to that. Estimated vibrations come from a rule of ours, which turns a gas's rigid motions into soft vibrations and is fitted to calculated ones, so their prefactors are only typical ones. On 919 calculated states, most of them outside that fit, it misses the free energy's thermal part by 12% on average (about 13-fold in a rate at 280 °C), and by far more with bulky ligands, so it's shifted to match a like calculated state where there is one. For a bulky precursor that is bonded or reacting on an insulator's layer, that shift instead comes from fits of ours to how tightly its structure is held, made on about 4,000 calculated states. With each face left out in turn, they miss those states' thermal part by 5% on average (about threefold in a rate at 250 °C). They're less sure in the most crowded states, and at a top that is no saddle. On a conductor's layer the same fits are used, and are less sure, since they were made on insulators. They're corrected there by half of their mean miss on the clean face, for that precursor or else for others. Every site is taken to cover 0.2 nm², to match the calculated one, to ignore its neighbours and to trap each molecule that strikes it while it's empty. Desorption follows from that by detailed balance. “At once” marks a constant over kT/h, about 10¹³ s⁻¹, where this theory fails and no spread is given. A reaction's rate is how fast an unreacted site is converted for good, if that were its only reaction. A product can fall back until its by-product leaves, or until a further step uses it up, which is assumed to take a second. Only the time that a site spends unreacted is counted, unless a reaction's note says otherwise, so a rate can exceed that step's. A layer's group that leaves as a molecule counts as lost only once it's in the gas. An H atom that splits off an arriving molecule on a metal is assumed not to return. The rate includes the wait for a molecule, so it can't exceed the collisions, and methods that all reach that limit may still differ on the barrier. Tunnelling, other conformers and a weakly bound molecule's free gliding are left out, so the spread isn't the whole error. These are single steps on an ideal face, and not rates of growth.", "celsius": [150, 250, 350], "pressures_Pa": {"precursor": 10, "inhibitor": 100, "co-reactant": 100}}, "surfaces": {"Cu(111)": {"is": "bare Cu(111)", "work_function_eV": {"r²SCAN+rVV10": 4.93}}, "SiOCH": {"is": "methylated amorphous SiO₂ (a model of SiOCH), with 2.8 Si–CH₃ and 1.4 OH per nm²", "note": "This is one patch of 1.5 nm² of one glass, whose sites differ from each other and from other patches'. It has strained small rings, and hollows about 5 Å deep. Its methyls are all on top, where a real low-k film also has them inside, and often pores.", "slab's_band_edges_from_the_vacuum_eV": {"r²SCAN+rVV10": {"highest_filled": -7.73, "lowest_empty": -1.43}, "HSE06-D3(BJ)": {"highest_filled": -8.57, "lowest_empty": -1.24}}}}, "precursor_on_the_clean_surfaces": {"Cu(111)": {"cell": "0.88 nm², 64 atoms before the gas, 4×4 k-points and 540 eV", "doubts": ["Some of these results are doubtful; see the notes after them."], "whole_molecule": {"held_by": "3 bonds between its C and the face's Cu and 3 bonds between its Ru and the face's Cu", "shortest_distances_Å": {"its C to the face's Cu": 1.97, "its Ru to the face's Cu": 2.8}, "its_most_stretched_bond": "Ru–C, by 7%", "bader_charge_of_the_bound_molecule_e": -0.49, "binding_energy_eV": {"r²SCAN+rVV10": -0.74, "rev-vdW-DF2": -0.19, "optB88-vdW": -0.2, "spread": "0.55 eV (74%)"}, "vibrations": "calculated", "desorption": {"log10_prefactor_per_second_at_250_C": 18.4, "log10_rate_constant_per_second": {"r²SCAN+rVV10": [10.4, 11.9, 12.9], "rev-vdW-DF2": ["at once", "at once", "at once"], "optB88-vdW": ["at once", "at once", "at once"]}}}, "fastest_reaction_by_r²SCAN+rVV10_at_250_C": {"equation": "Ru(tmm)(CO)₃ → Ru(tmm)(CO)₂* + CO*", "doubts": ["Its top is the highest structure on the lowest way through all that DFT's search calculated, and may be no true saddle.", "Some of these results are doubtful; see the notes after them."], "sort": "scission of its Ru–CO bond", "lengths_at_its_top_Å": {"Ru–C, parting": 2.1}, "bader_charge_of_the_gas's_atoms_at_its_end_e": -0.65, "barrier_eV": {"r²SCAN+rVV10": 0.12, "rev-vdW-DF2": 0.14, "optB88-vdW": 0.16, "spread": "0.04 eV (33%)"}, "top_eV": {"r²SCAN+rVV10": -0.62, "rev-vdW-DF2": -0.05, "optB88-vdW": -0.04, "spread": "0.58 eV (94%)"}, "reaction_energy_eV": {"r²SCAN+rVV10": -1.67, "rev-vdW-DF2": -1.08, "optB88-vdW": -1.12, "spread": "0.59 eV (35%)"}, "vibrations": "calculated", "log10_prefactor_per_second_at_250_C": 13.4, "notes_on_the_results": {"doubts": ["An approximate top stands in for its transition state, so its rate is rough. By r²SCAN+rVV10 at 250 °C its product mostly falls back, so its rate rests on the assumed further step, and would be higher if that is quicker, as when its parts move apart on the metal or one of them desorbs."]}}, "other_reactions": [{"equation": "Ru(tmm)(CO)₃ → Ru(CO)₃* + tmm*", "doubts": ["Some of these results are doubtful; see the notes after them."], "r²SCAN+rVV10": {"reaction_energy_eV": -1.66}, "notes_on_the_results": {"doubts": ["At 250 °C its product mostly falls back.", "One of its bonds parts where no saddle was located, so its saddle is that of another stage.", "Its saddle is very loose, or another motion's.", "On its path the molecule comes near its periodic image, so the values include that contact."]}}, {"equation": "Ru(tmm)(CO)₃ → C₇H₅O₃Ru* + H*, by C–H scission", "r²SCAN+rVV10": {"top_eV": -0.05, "reaction_energy_eV": -0.54}}], "notes_on_the_results": {"doubts": ["The lowest pose, at -1.38 eV in r²SCAN+rVV10, has one of the molecule's own bonds open. It isn't taken as the bound molecule, as a reaction's path opens such a bond on its way. That can be easy, and a molecule that settles in that pose is held more firmly, and may face higher barriers, than is given."]}}, "SiOCH": {"cell": "1.45 nm², 109 atoms before the gas, 1×1 k-points and 540 eV", "whole_molecule": {"held_by": "1 hydrogen bond between its O and the face's H", "shortest_distances_Å": {"its O to the face's H": 2.1}, "bader_charge_of_the_bound_molecule_e": 0.0, "binding_energy_eV": {"r²SCAN+rVV10": -0.62, "rev-vdW-DF2": -0.55, "optB88-vdW": -0.78, "HSE06-D3(BJ)": -0.7, "ωB97M-V": -0.64, "spread": "0.23 eV (37%)"}, "vibrations": "calculated", "desorption": {"log10_prefactor_per_second_at_250_C": 17.4, "log10_rate_constant_per_second": {"r²SCAN+rVV10": [11.4, 12.6, "at once"], "rev-vdW-DF2": [12.3, "at once", "at once"], "optB88-vdW": [9.5, 11.0, 12.0], "HSE06-D3(BJ)": [10.5, 11.8, 12.7], "ωB97M-V": [11.2, 12.4, "at once"], "spread": [2.8, null, null]}}}, "fastest_reaction_by_r²SCAN+rVV10_at_250_C": {"equation": "O–H* + Ru(tmm)(CO)₃ → O–Ru(CO)₃(tmm·H)*", "doubts": ["Some of these results are doubtful; see the notes after them."], "sort": "addition of the face's O–H to its tmm ligand and its Ru", "lengths_at_its_top_Å": {"O–H, parting": 0.99, "H–C, forming": 1.87, "Ru–O, forming": 2.7}, "bader_charge_of_the_gas's_atoms_at_its_end_e": 0.73, "barrier_eV": {"r²SCAN+rVV10": 1.07, "rev-vdW-DF2": 1.01, "optB88-vdW": 1.0, "HSE06-D3(BJ)": 1.14, "ωB97M-V": 1.27, "spread": "0.27 eV (25%)"}, "top_eV": {"r²SCAN+rVV10": 0.46, "rev-vdW-DF2": 0.47, "optB88-vdW": 0.22, "HSE06-D3(BJ)": 0.44, "ωB97M-V": 0.63, "spread": "0.41 eV (89%)"}, "reaction_energy_eV": {"r²SCAN+rVV10": -0.94, "rev-vdW-DF2": -0.77, "optB88-vdW": -1.09, "HSE06-D3(BJ)": -0.95, "ωB97M-V": -1.05, "spread": "0.32 eV (34%)"}, "vibrations": "calculated", "log10_prefactor_per_second_at_250_C": 13.0, "notes_on_the_results": {"doubts": ["By r²SCAN+rVV10 at 250 °C its product mostly falls back, so its rate rests on the assumed further step, and would be higher if that is quicker.", "Its saddle is very loose, or another motion's.", "Its reaction energy is that of a lower form of the product, to which no way was calculated."]}}, "other_reactions": [{"equation": "Ru(tmm)(CO)₃ → Ru(tmm)(CO)₂* + CO", "r²SCAN+rVV10": {"reaction_energy_with_the_by_product_in_the_gas_eV": 1.17}}]}}, "inhibitor_on_the_clean_surfaces": {"Cu(111)": {"cell": "0.88 nm², 64 atoms before the gas, 4×4 k-points and 570 eV", "whole_molecule": {"held_by": "2 bonds between its C and the face's Cu and 2 bonds between its O and the face's Cu", "shortest_distances_Å": {"its C to the face's Cu": 2.02, "its O to the face's Cu": 2.09}, "its_most_stretched_bond": "C–O, by 10%", "bader_charge_of_the_bound_molecule_e": -1.05, "binding_energy_eV": {"r²SCAN+rVV10": -0.82, "rev-vdW-DF2": -0.12, "optB88-vdW": -0.27, "spread": "0.70 eV (85%)"}, "vibrations": "calculated", "desorption": {"log10_prefactor_per_second_at_250_C": 18.2, "log10_rate_constant_per_second": {"r²SCAN+rVV10": [8.9, 10.7, 11.9], "rev-vdW-DF2": ["at once", "at once", "at once"], "optB88-vdW": ["at once", "at once", "at once"]}}}, "fastest_reaction_by_r²SCAN+rVV10_at_250_C": {"equation": "Hhfac → hfac* + H*, by O–H scission", "doubts": ["Some of these results are doubtful; see the notes after them."], "sort": "scission of its O–H bond", "lengths_at_its_top_Å": {"O–H, parting": 1.29}, "bader_charge_of_the_gas's_atoms_at_its_end_e": -1.14, "barrier_eV": {"r²SCAN+rVV10": 0.84, "rev-vdW-DF2": 0.52, "optB88-vdW": 0.48, "spread": "0.36 eV (43%)"}, "top_eV": {"r²SCAN+rVV10": 0.01, "rev-vdW-DF2": 0.4, "optB88-vdW": 0.21, "spread": "0.39 eV"}, "vibrations": "calculated", "log10_prefactor_per_second_at_250_C": 14.1, "notes_on_the_results": {"doubts": ["By r²SCAN+rVV10 at 250 °C its H could return within a second, so its rate holds only if that H is carried off."]}}, "log10_rate_of_the_fastest_reaction_per_site_per_second": {"r²SCAN+rVV10": [2.1, 1.8, 1.7], "rev-vdW-DF2": [-2.6, -1.9, -1.4], "optB88-vdW": [-0.3, -0.1, 0.1], "spread": [4.7, 3.7, 3.1]}, "other_reactions": [{"equation": "Hhfac → C₅HF₆O₂* + H*, by C–H scission"}]}, "SiOCH": {"cell": "1.45 nm², 109 atoms before the gas, 1×1 k-points and 570 eV", "whole_molecule": {"held_by": "1 hydrogen bond between its O and the face's H", "shortest_distances_Å": {"its O to the face's H": 1.85}, "bader_charge_of_the_bound_molecule_e": -0.01, "binding_energy_eV": {"r²SCAN+rVV10": -0.86, "rev-vdW-DF2": -0.74, "optB88-vdW": -1.03, "HSE06-D3(BJ)": -0.78, "ωB97M-V": -0.88, "spread": "0.29 eV (34%)"}, "vibrations": "calculated", "desorption": {"log10_prefactor_per_second_at_250_C": 18.2, "log10_rate_constant_per_second": {"r²SCAN+rVV10": [9.3, 11.0, 12.2], "rev-vdW-DF2": [10.8, 12.2, "at once"], "optB88-vdW": [7.3, 9.4, 10.8], "HSE06-D3(BJ)": [10.3, 11.8, 12.8], "ωB97M-V": [9.1, 10.8, 12.0], "spread": [3.5, 2.8, null]}}}, "fastest_reaction_by_r²SCAN+rVV10_at_250_C": {"equation": "OH* + Hhfac → hfac* + H₂O", "sort": "condensation of its O–H with the face's O–H group", "lengths_at_its_top_Å": {"O–H, parting": 3.23, "Si–O, parting": 2.75, "H–O, forming": 0.96, "Si–O, forming": 1.69}, "barrier_eV": {"r²SCAN+rVV10": 1.11, "rev-vdW-DF2": 1.18, "optB88-vdW": 1.17, "HSE06-D3(BJ)": 1.2, "ωB97M-V": 1.05, "spread": "0.15 eV (14%)"}, "top_eV": {"r²SCAN+rVV10": 0.25, "rev-vdW-DF2": 0.44, "optB88-vdW": 0.13, "HSE06-D3(BJ)": 0.41, "ωB97M-V": 0.17, "spread": "0.31 eV (124%)"}, "reaction_energy_with_the_by_product_in_the_gas_eV": {"r²SCAN+rVV10": 0.18, "rev-vdW-DF2": 0.28, "optB88-vdW": -0.03, "HSE06-D3(BJ)": 0.2, "ωB97M-V": 0.01, "spread": "0.31 eV (172%)"}, "desorption_barrier_of_the_by_product_eV": {"r²SCAN+rVV10": 0.25, "rev-vdW-DF2": 0.17, "optB88-vdW": 0.23, "HSE06-D3(BJ)": 0.17, "ωB97M-V": 0.23, "spread": "0.08 eV (32%)"}, "vibrations": "calculated", "log10_prefactor_per_second_at_250_C": 12.6}, "log10_rate_of_the_fastest_reaction_per_site_per_second": {"r²SCAN+rVV10": [-4.8, -4.0, -3.5], "rev-vdW-DF2": [-7.1, -5.9, -5.0], "optB88-vdW": [-3.5, -2.9, -2.5], "HSE06-D3(BJ)": [-6.8, -5.6, -4.8], "ωB97M-V": [-3.9, -3.3, -2.8], "spread": [3.6, 3.0, 2.5]}, "other_reactions": [{"equation": "Hhfac → hfac* + H*, by O–H scission, opening one of the face's Si–O bonds", "notes_on_the_results": {"doubts": ["At 250 °C its product mostly falls back."]}}]}}, "inhibitor_layers": {"Cu(111)": {"form": "a layer of C₅HO₂F₆ from Hhfac, held by O–Cu bonds (Hhfac → C₅HO₂F₆* + ½ H₂)", "molecules_in_the_cell": 4, "molecules_per_nm2": 2.7, "height_Å": 5.1, "bonds_to_the_face": {"O–Cu": {"for_each_molecule": 2.8, "mean_Å": 2.11}}, "share_of_the_face_hidden_from_above": 0.97, "widest_opening_from_above_Å": 0.8, "widest_opening_with_one_missing_Å": 3.9, "energy_of_adding_the_first_eV": {"r²SCAN+rVV10": -0.8, "rev-vdW-DF2": -0.25, "optB88-vdW": -0.47, "spread": "0.55 eV (69%)"}}, "SiOCH": {"form": "a layer of C₅HO₂F₆ from Hhfac, held by O–Si bonds, in place of some of the face's OH (Hhfac + OH* → C₅HO₂F₆* + H₂O)", "doubts": ["Some of these results are doubtful; see the notes after them."], "molecules_in_the_cell": 1, "molecules_per_nm2": 0.7, "height_Å": 3.3, "bonds_to_the_face": {"O–Si": {"for_each_molecule": 1.0, "mean_Å": 1.65}}, "share_of_the_face_hidden_from_above": 0.3, "widest_opening_from_above_Å": 7.9, "face's_protons_left_in_the_cell": {"O–H": 1}, "energy_of_adding_the_first_eV": {"r²SCAN+rVV10": 0.1, "rev-vdW-DF2": 0.21, "optB88-vdW": -0.06, "HSE06-D3(BJ)": 0.13, "ωB97M-V": -0.07, "spread": "0.28 eV (280%)"}, "loss_by_H₂": {"equation": "C₅HF₆O₂* + H₂ → Hhfac + H*", "top_eV": {"r²SCAN+rVV10": 1.61, "rev-vdW-DF2": 1.55, "optB88-vdW": 1.62, "HSE06-D3(BJ)": 1.6, "ωB97M-V": 1.87, "spread": "0.32 eV (20%)"}, "reaction_energy_with_the_by_product_in_the_gas_eV": {"r²SCAN+rVV10": 0.98, "rev-vdW-DF2": 0.77, "optB88-vdW": 1.09, "HSE06-D3(BJ)": 0.81, "ωB97M-V": 1.08, "spread": "0.32 eV (33%)"}, "vibrations": "calculated", "log10_rate_per_molecule_per_second": {"r²SCAN+rVV10": [-18.1, -14.2, -11.5], "rev-vdW-DF2": [-17.5, -13.6, -11.0], "optB88-vdW": [-18.3, -14.3, -11.6], "HSE06-D3(BJ)": [-18.1, -14.1, -11.5], "ωB97M-V": [-21.3, -16.7, -13.7], "spread": [3.8, 3.1, 2.7]}}, "notes_on_the_results": {"doubts": ["By r²SCAN+rVV10 this form wouldn't be taken up in 100 s at 100 Pa and then stay for a second, between 100 and 300 °C, so the layer may not form.", "The layer that we call full hides 30% of the face, not counting the face's own groups, and has an opening 7.9 Å wide. Molecules in another form might fill that."]}}}, "precursor_on_a_full_layer": {"SiOCH": "It wasn't calculated, since this layer isn't shown to stay at any of these temperatures, by any of the methods."}, "precursor_on_a_layer_with_one_molecule_missing": {"Cu(111)": {"cell": "1.48 nm², with 150 atoms in the slab and its layer, 2×2 k-points and a cutoff of 570 eV", "doubts": ["Some of these results are doubtful; see the notes after them."], "not_searched": ["No further reaction was searched, since in the learned potential the precursor reacts freely with the face itself."], "whole_molecule": {"held_by": "bonding of its C to the face's Cu and bonding of its Ru to the face's Cu", "shortest_distances_Å": {"its C to the face's Cu": 2.08}, "height_of_its_Ru_above_the_undisturbed_layer's_highest_heavy_atom_Å": -2.6, "bader_charge_of_the_bound_molecule_e": -0.54, "binding_energy_eV": {"r²SCAN+rVV10": -1.28, "rev-vdW-DF2": -0.55, "optB88-vdW": -0.71, "spread": "0.73 eV (57%)"}, "vibrations": "estimated", "desorption": {"log10_prefactor_per_second_at_250_C": 18.8, "log10_rate_constant_per_second": {"r²SCAN+rVV10": [4.4, 7.2, 9.0], "rev-vdW-DF2": ["at once", "at once", "at once"], "optB88-vdW": [11.1, 12.6, "at once"]}}}, "fastest_reaction_by_r²SCAN+rVV10_at_250_C": {"equation": "Ru(tmm)(CO)₃ → Ru(tmm)(CO)₂* + CO*", "doubts": ["Some of these results are doubtful; see the notes after them."], "sort": "scission of its Ru–CO bond", "lengths_at_its_top_Å": {"Ru–C, parting": 2.67}, "barrier_eV": {"r²SCAN+rVV10": 0.38, "rev-vdW-DF2": 0.44, "optB88-vdW": 0.44, "spread": "0.06 eV (16%)"}, "top_eV": {"r²SCAN+rVV10": -0.9, "rev-vdW-DF2": -0.11, "optB88-vdW": -0.27, "spread": "0.79 eV (88%)"}, "reaction_energy_eV": {"r²SCAN+rVV10": -1.51, "rev-vdW-DF2": -0.8, "optB88-vdW": -1.03, "spread": "0.71 eV (47%)"}, "vibrations": "estimated", "log10_prefactor_per_second_at_250_C": 12.7, "notes_on_the_results": {"doubts": ["By r²SCAN+rVV10 at 250 °C its product mostly falls back, so its rate rests on the assumed further step, and would be higher if that is quicker, as when its parts move apart on the metal or one of them desorbs.", "The search moved inhibitors by up to 2.9 Å across the face, and the energies include that. No barrier to those moves was calculated, so the layer may block more than this shows."]}}, "notes_on_the_results": {"doubts": ["The search moved inhibitors by up to 2.7 Å across the face, and the energies include that. No barrier to those moves was calculated, so the layer may block more than this shows."]}}, "SiOCH": "It wasn't calculated, since this layer isn't shown to stay at any of these temperatures, by any of the methods."}, "comparison": {"about": "These are calculated steps on ideal slabs, and no forecast of whether or where a film grows, even where the methods agree. A rule that we built on such steps called 22 of 50 published cases of selective deposition rightly (44%), where always saying “no selectivity” gets 25. What follows comes from the same states as the rates above. The precursor's uptake is how often an empty site gains it for at least a second. Where the bound molecule stays that long, every collision is assumed to count, less any that a calculated saddle before that state turns back. Otherwise it's the collisions times the chance of its likeliest reaction that leaves its central atom there. It has a range where a product can fall back or carry that atom off, or where the whole molecule, if it ignored its neighbours, would fill most sites but leaves within a second, as the further step that uses that state up takes a second or no time. Where r²SCAN+rVV10 has a by-product leave within that second, its calculated exit is the further step, and gives no range. By our own criterion the inhibitor stays where a lone molecule takes the layer's form within 100 s at 100 Pa, and then can't return to the gas within a second. A form that loses an H to a metal, or an acidic one to a bare metallic nitride's N or a metal's adsorbed O (whose hop to the metal is assumed), stays instead unless it's over 0.2 eV uphill in free energy, with that H adsorbed or gone as H₂ at 0.1 Pa, and always where we lack the H's energy. The layer is then taken to be complete, unless heat removes one of its molecules, or takes one over the top of a scission on a metal (other than a β hydrogen's), within a second, which may only thin it, and the precursor then has no rate. Nor has it where a form that wouldn't last crosses such a top, or loses one of two fragments other than H, sooner than it returns to the gas. Otherwise, where no form stays the surface is taken to be clean, though a few molecules may still break there, and where only another form does, whose layer wasn't calculated, the precursor has no rate. A layer is full by our own cut-off on what a further molecule gains, and a missing molecule's site is as it was before the inhibitor came. Further bonds, cross-links and reactions of a molecule's leftover ligands are left out, and only a few sorts of loss were searched. A form that has given off a by-product is assumed not to return, though on a hydroxylated oxide it might, by taking a neighbouring OH's proton.", "the_inhibitor's_fate": {"Cu(111)": {"note": "These leave out its decomposition, which has no calculated rate.", "r²SCAN+rVV10": ["stays unless it decomposes", "stays unless it decomposes", "stays unless it decomposes"], "rev-vdW-DF2": ["reacts too slowly to stay", "doesn't stay", "doesn't stay"], "optB88-vdW": ["stays unless it decomposes", "stays unless it decomposes", "stays unless it decomposes"]}, "SiOCH": {"r²SCAN+rVV10": ["reacts too slowly to stay", "reacts too slowly to stay", "reacts too slowly to stay"], "rev-vdW-DF2": ["reacts too slowly to stay", "reacts too slowly to stay", "reacts too slowly to stay"], "optB88-vdW": ["reacts too slowly to stay", "reacts too slowly to stay", "reacts too slowly to stay"], "HSE06-D3(BJ)": ["reacts too slowly to stay", "reacts too slowly to stay", "reacts too slowly to stay"], "ωB97M-V": ["reacts too slowly to stay", "reacts too slowly to stay", "reacts too slowly to stay"]}}, "log10_of_the_precursor's_uptake_on_Cu(111)_over_that_on_SiOCH": {"without the inhibitor": {"r²SCAN+rVV10": [10.9, "8.8 to 10.2", "5.8 to 11.0"], "rev-vdW-DF2": [6.0, "2.7 to 7.3", "0.8 to 8.3"], "optB88-vdW": ["3.1 to 5.0", "0.7 to 5.3", "-1.4 to 6.6"], "spread": [7.8, 8.1, 7.2]}}, "at_250_C": {"the inhibitor": "By r²SCAN+rVV10, on Cu(111) the inhibitor stays unless it decomposes, and on SiOCH it reacts too slowly to stay. On Cu(111) the layer's form lasts only if the H that it loses is carried off. On Cu(111) no rate is given for the layer's loss by heat or H₂. On SiOCH the inhibitor would react in about 10^4.0 s, so a longer dose or a slightly lower barrier would leave some of it. By rev-vdW-DF2, on Cu(111) it doesn't stay.", "without the inhibitor": "By r²SCAN+rVV10, on Cu(111) the precursor is taken up by reacting (Ru(tmm)(CO)₃ → Ru(tmm)(CO)₂* + CO*), at very roughly 10^3 s⁻¹, or at about 10^4 s⁻¹ if the product of another path (Ru(tmm)(CO)₃ → Ru(CO)₃* + tmm*), which can fall back, is used up at once. On Cu(111) the top is approximate, so the rate is rough. On SiOCH the precursor is taken up by reacting (O–H* + Ru(tmm)(CO)₃ → O–Ru(CO)₃(tmm·H)*), at about 10^-6 s⁻¹. On SiOCH that reaction may have an easier way than the one that is given, so the rate may be too low. Its calculated uptake is at least tenfold faster on Cu(111) by r²SCAN+rVV10 and rev-vdW-DF2, but left undecided between the two by optB88-vdW."}}, "run_times": {"about": "Measured hours of all the calculations that this pair draws on, most of which other records share. A card is a GPU.", "programs": ["dft", "dft", "PET-MAD-S 1.6.0", "dft-python", "simple-dftd3 1.7"], "r²SCAN+rVV10": {"core_hours": 1787.16, "card_hours": 0.31}, "rev-vdW-DF2": {"core_hours": 251.35}, "optB88-vdW": {"core_hours": 255.01}, "HSE06-D3(BJ)": {"core_hours": 5.42, "card_hours": 0.13}, "ωB97M-V": {"core_hours": 10.76, "card_hours": 0.32}, "searches, and other runs": {"core_hours": 1038.78, "card_hours": 0.28}}}